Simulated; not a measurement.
{"formula": "Mg4Ta2O9", "space_group": "P-3c1", "property": "the optical frequencies, with the atoms that move in each", "method": {"name": "lattice dynamics at Γ, starting from the crystal as relaxed in r²SCAN+rVV10", "program": "our DFT code", "run_in": "r²SCAN+rVV10", "as_run": ["Our DFT code calculated the vibrations at Γ from displacements in r²SCAN+rVV10, for the relaxed crystal."], "in_general": "The harmonic frequencies at the zone centre of the primitive cell are calculated in the ground state's own method and magnetic order, for a metal or an insulator. They leave out the longitudinal shift, anharmonicity and the rest of the zone, so they can't show that a crystal is stable. Against 15 or more crystals' measurements, r²SCAN's and HSE06's highest frequency was typically 2 or 3% off, more if soft. Our DFT code gives the force constants, or VASP the forces on displaced atoms, from which our own scripts take them. The scripts impose the crystal's symmetry and the acoustic sum rule, and find the modes."}, "notes": ["Our DFT code calculated the vibrations at Γ from displacements in r²SCAN+rVV10, for the relaxed crystal."], "values": {"lowest_optical_vibration_at_Γ_in_cm⁻¹": 77, "highest_vibration_at_Γ_without_the_longitudinal_shift_in_cm⁻¹": 822}, "structure": {"cell": {"a": 5.143, "c": 13.985}, "sites": [["Mg", "4d", "1/3", "2/3", 0.0163], ["Mg", "4d", "1/3", "2/3", 0.3094], ["Ta", "4c", 0, 0, 0.1425], ["O", "6f", 0.2889, 0, 0.25], ["O", "12g", 0.0286, 0.3474, 0.9154]], "relaxed_in": "r²SCAN+rVV10", "starting_structure": "a measured one from the Crystallography Open Database"}, "notes_on_the_results": {"notes": ["Optical vibrations at Γ in cm⁻¹, each with the element that has the largest share of its kinetic energy: 77 (×2, 71% Ta), 84 (×2, 67% Ta), 119 (×2, 89% Ta), 121 (85% Ta), 192 (68% Ta), 196 (57% Mg), 202 (61% Ta), 217 (61% Mg), 222 (×2, 54% O), 225 (88% Mg), 241 (×2, 48% Mg), 254 (61% Mg), 259 (×2, 90% O), 269 (×2, 86% O), 281 (84% Mg), 295 (75% O), 305 (×2, 61% O), 309 (×2, 55% Mg), 313 (×2, 50% O), 323 (×2, 51% Mg), 329 (85% Mg), 332 (×2, 58% O), 336 (68% Mg), 342 (×2, 57% O), 358 (70% Mg), 367 (×2, 83% Mg), 368 (×2, 79% Mg), 370 (86% O), 381 (84% O), 388 (×2, 68% Mg), 389 (×2, 80% O), 396 (97% O), 401 (79% O), 407 (×2, 57% O), 418 (83% O), 423 (×2, 77% O), 425 (×2, 68% O), 438 (×2, 79% O), 443 (97% O), 463 (94% O), 476 (96% O), 487 (×2, 95% O), 489 (×2, 95% O), 518 (67% O), 587 (×2, 95% O), 588 (×2, 96% O), 621 (80% O), 629 (×2, 94% O), 632 (×2, 93% O), 641 (97% O), 646 (94% O), 680 (×2, 95% O), 681 (×2, 95% O), 704 (86% O), 770 (99% O), 817 (93% O), 818 (96% O), 822 (97% O). In a polar crystal these are the transverse frequencies.", "Each element's frequency in cm⁻¹, if one of its atoms moved in every primitive cell, all in step, with the other atoms held, as a root mean square over sites and directions: Mg 341, Ta 233 and O 500. The root mean square of all the frequencies at Γ, with the three acoustic ones as zero, is 434 cm⁻¹."]}, "run_times": {"this_calculation": ["Our DFT code, r²SCAN+rVV10 finite-difference Γ-point phonons with their ground state (30 atoms, 36 k-points): 16 min on 16 vCPUs (AMD EPYC)."]}}